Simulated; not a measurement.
{"formula": "Ca2LaCBi", "space_group": "P4/mmm", "property": "orbital make-up of the electronic states", "method": {"name": "r²SCAN+rVV10, with Löwdin's projections of the states", "program": "our DFT code", "known_error": "In our tests on 61 crystals, our DFT code and VASP agreed within 0.05 eV on a centre and 1 point on a share nine times in ten, but another choice of orbitals often changes a share by 10 to 60% of itself, and typically moves a centre by 0.1 eV, or by 0.3 for an early metal's d and 0.7 for a metal's p."}, "notes": ["Our DFT code projects the states on free atoms' orbitals, made orthogonal by Löwdin's method, and our own script averages over energy, so counts and shares are approximate.", "A shell's centre is the mean energy of the middle 80% of its filled states, over all its element's atoms, and its marks are the means around their 10% and 90% points. Its count includes its share of the bonds, so a formally empty shell has one too.", "Energies are from the Fermi level, and states are counted down to −12 eV, or −17 for La 5d, C 2p, Bi 6s and Bi 6p. A shell may have gaps between its marks, so its centre is a mean and needn't be a level. Weight in a distant band can pull a mark far out, and the centre too.", "Densities of states are of both spins, and are converged to about 5%, except beside narrow peaks and in dips. Those at the Fermi level are averaged over about 0.1 eV, so beside a steep edge they take in its tail.", "The rest of the states lies in shells that aren't named, such as most elements' outer s, or in no orbital, as between the atoms. Most metals' empty p shells aren't projected on, so their neighbours' counts and shares take in part of that weight.", "The empty d shell of Ca is projected on for the shares, and not for the counts.", "The d shells of Ca and La are wide enough to take in part of the neighbours' states, so their weight in the filled states and at the Fermi level can be too high.", "The f shell of La is empty in the free atom, so its count is mixed in from other states, and its weight in the filled states and at the Fermi level depends much on the projection.", "These states are calculated without spin–orbit coupling, which would split Bi 6p."], "structure": {"cell": {"a": 5.049, "c": 5.109}, "sites": [["Ca", "2e", 0, 0.5, 0.5], ["La", "1a", 0, 0, 0], ["C", "1b", 0, 0, 0.5], ["Bi", "1c", 0.5, 0.5, 0]], "relaxed_in": "r²SCAN+rVV10", "starting_structure": "a calculated one from the Alexandria database"}, "values": {"filled_shells": {"La 5d": {"electrons_per_atom": 2.2, "centre_eV": null, "lower_mark_eV": null, "upper_mark_eV": -0.9}, "La 4f": {"electrons_per_atom": 0.2, "centre_eV": -1.38, "lower_mark_eV": -4.3, "upper_mark_eV": -0.2}, "C 2p": {"electrons_per_atom": 3.7, "centre_eV": -1.61, "lower_mark_eV": -2.8, "upper_mark_eV": -0.6}, "Bi 6s": {"electrons_per_atom": 1.7, "centre_eV": -11.07, "lower_mark_eV": -11.2, "upper_mark_eV": -10.9}, "Bi 6p": {"electrons_per_atom": 4.3, "centre_eV": -2.63, "lower_mark_eV": -3.5, "upper_mark_eV": -1.7}}, "states_at_the_fermi_level_per_eV_per_atom": 0.32, "mean_states_per_eV_per_atom_in_ranges_from_the_fermi_level": {"−1.5 to 0 eV": 0.36, "−0.3 to 0 eV": 0.29, "0 to 0.3 eV": 0.25, "0 to 1.5 eV": 0.51}, "shares_at_the_fermi_level_percent": {"C 2p": 41, "La 5d": 22, "Ca 3d": 19, "La 4f": 8, "Bi 6p": 2, "the rest": 9}, "states_at_the_fermi_level_per_eV_per_atom_of_its_element": {"Ca 3d": 0.15, "La 5d": 0.34, "La 4f": 0.13, "C 2p": 0.65, "Bi 6s": 0.004, "Bi 6p": 0.035}}, "ground_state": {"method": "r²SCAN+rVV10", "program": "our DFT code", "energy_above_hull_meV_per_atom": 30, "magnetic_order": "none"}, "notes_on_the_results": {"notes": ["Part of La 5d lies far down, among the s bands, which pull its lower mark down to −8.0 eV, and can pull its centre too, which comes out at −2.62 eV, so neither is given as a value.", "Within 1.5 eV of the Fermi level the density of states, per eV and atom and averaged over about 0.1 eV, is highest (1.08) at the lower end of that range. Within 1.5 eV of the Fermi level it is lowest (0.16) at −0.60 eV."]}, "run_times": {"this_property": ["Our DFT code, r²SCAN+rVV10 single point with density of states, 2 runs (5 atoms, 7×7×7 k-mesh, 13×13×13 k-mesh for the density of states): 17 to 27 s each on 4 vCPUs (AMD EPYC).", "Of these, the runs added for the analysis of the shells (methods run: r²SCAN+rVV10) used 68 vCPU-seconds.", "Of these, the runs added for the analysis of the Fermi level (methods run: r²SCAN+rVV10) used 1.8 vCPU-minutes.", "A calculation may also rest on runs that weren't added for it."]}}